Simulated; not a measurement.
{"material": "amorphous SiO₂/largely crystalline HfO₂ with an oxide layer of Tl, at 10.9×10¹⁴ cations/cm²", "family": "thinner and thicker dipole layers between amorphous silica and largely crystalline hafnia", "design": {"dopant": "Tl", "codopant": null, "share": 50, "cations": 12}, "added_cations_1e14_per_cm2": {"Tl": 10.88}, "method": "Learned potentials made this structure. NEP89 quenched the two films, and PET-MAD relaxed them, and then, with every mass set to 25 u, melted the middle of the stack at 5000 K, held it at 3200 K for 4.5 ps, cooled it to 1400 K in 9 ps and then to 100 K, and relaxed it. r²SCAN at 500 eV (PAW, Γ point, dipole correction) then relaxed it for up to 12 steps, towards 0.12 eV/Å. Atoms tagged 0 stayed where the potentials put them, and those tagged 2 moved as one body. The undoped stacks' and crystalline oxides' values were calculated beforehand in the DFT code, with the same PAW files. A threshold shift is the vacuum step of a blank, which is the same stack with a layer of HfO₂, less this stack's. The blank's layer has as many cations as this one. What HSE06 adds to the blank is taken from a blank with eight. No cell was tested for whether bonds still join the silica to the hafnia.", "check_against_measurements": "At this dose the method failed its check. With La, Al and Y, mean shifts from the blank were 0.37 V off, where predicting no shift gives 0.29, though the three came out in the measured order. From the stack with no layer, which wasn't the check's zero, they were 0.20 V off. The measured values were interpolated or scaled from other doses, and the other elements and quantities are unchecked at this one. No measured shift was compared for Tl.", "limits": "There is no silicon channel, gate metal or fixed charge, and the layer was put at the interface by hand. The potentials have no explicit long-range electrostatics. PET-MAD's energies favour large dipoles more than r²SCAN's do, so it probably exaggerates differences between layers. The slab's free faces can set its gap. The melt's height is fixed by an assumed volume for each oxide, which the added thickness mostly repeats.", "note": "This is one small glass. Its step scatters from glass to glass by 0.6 to 1.2 V, depending on the layer, so only the mean of many is a prediction. A state's shares are as the DFT code divides it among the atoms, and another division would give other shares.", "zero_of_the_shifts": "The blank only adds HfO₂ to HfO₂, which should shift nothing, yet its vacuum step lies 0.41 ± 0.05 V from that of the stack with no layer, for an unknown cause. So the zero of these shifts is unsure by about that much, and those from the blank were mostly more negative than the measured ones.", "threshold_shift_of_all_cells_V": {"mean": -1.462, "standard_error": 0.076, "cells": 119, "mean_from_the_stack_with_no_layer": -1.042}, "r2SCAN": {"vacuum_step_hafnia_less_silica_eV": 0.429, "slab_gap_eV": 2.344, "highest_filled_state_shares": {"O": 0.59, "Si": 0.0, "Hf": 0.05, "Tl": 0.36}, "lowest_empty_state_shares": {"O": 0.27, "Si": 0.01, "Hf": 0.02, "Tl": 0.7}, "threshold_shift_V": -2.085, "largest_force_left_eV_per_angstrom": 0.068, "dopants": {"Tl": {"effective_coordination_number": 2.86, "oxygen_bond_angstrom": 2.556, "share_of_its_oxygens_on_Si": 0.14, "share_of_its_oxygens_on_Hf": 0.9}}, "Si_O_Si_bridges": 46, "oxygens_on_one_Si": 4, "O_O_bonds": 0}, "structure_from_the_learned_potentials": {"cell_angstrom": [10.5, 10.5, 30.0], "elements": "O Si O O Si O O O O O O O Si Si O O Si Si O O Si O O O O O O Si Si O Si Si O Si Si Si O Si O O O Si Si O O O O O Si Si O O Si Si O O O O O O Si O O O O Si O O O O Si O O O O Hf O O Hf O O O O O O O Hf O O O O O O Hf O O O O Hf O O O Hf Hf O O Hf Hf O O O O O O O O Hf O Hf O Hf Hf O Hf O Hf O Hf O Hf Hf O Hf O O Hf O Hf Hf O O Hf O Hf Tl Tl Tl Tl Tl Tl Tl O O O O Tl Tl Tl Tl O O Tl", "tags": "111010100010011100000100100111111011000101011111000100100001010010110010122222112211112221212122112212111122211111121222122221212111212122211211111111111111111111", "positions_angstrom": [[5.075, 6.684, 14.313], [2.007, 8.195, 11.823], [7.695, 1.465, 12.109], [10.174, 3.996, 5.02], [2.246, 2.109, 12.299], [6.128, 1.006, 5.498], [5.668, 1.495, 10.043], [4.032, 7.667, 8.121], [0.287, 7.834, 7.336], [8.171, 8.088, 7.686], [3.644, 1.64, 8.67], [9.475, 1.37, 5.412], [5.433, 10.312, 6.392], [3.225, 3.182, 8.856], [9.837, 8.388, 9.643], [9.432, 10.112, 11.466], [9.619, 8.668, 8.086], [2.504, 10.096, 6.654], [2.319, 4.42, 5.399], [2.261, 8.677, 5.852], [0.765, 8.012, 5.792], [6.844, 7.082, 9.735], [1.303, 0.606, 6.281], [10.314, 9.224, 5.181], [8.334, 7.699, 11.772], [5.412, 8.695, 6.075], [7.575, 3.194, 5.322], [3.413, 4.509, 11.448], [4.159, 0.874, 10.034], [4.584, 5.476, 11.938], [6.897, 8.047, 11.048], [8.034, 0.387, 10.986], [10.042, 4.29, 9.735], [4.936, 7.294, 6.817], [4.583, 6.866, 12.821], [0.934, 3.802, 10.385], [6.409, 2.52, 7.624], [6.594, 1.3, 8.686], [6.242, 6.45, 7.264], [1.643, 3.108, 9.118], [8.523, 5.543, 8.244], [9.66, 8.502, 11.242], [10.264, 0.127, 6.065], [8.031, 1.116, 9.466], [4.034, 3.756, 10.153], [2.44, 8.022, 10.256], [5.601, 7.823, 11.975], [6.994, 9.632, 10.75], [9.132, 2.937, 5.729], [0.816, 5.0, 5.652], [6.099, 10.469, 7.875], [4.31, 9.766, 9.959], [6.217, 2.586, 5.999], [9.75, 4.507, 8.118], [1.912, 4.999, 10.963], [9.269, 3.171, 7.333], [0.504, 5.069, 7.25], [4.152, 6.164, 5.941], [0.719, 6.55, 5.088], [2.03, 9.632, 12.497], [3.755, 4.588, 6.172], [2.999, 7.273, 12.724], [2.544, 9.824, 8.246], [3.454, 4.271, 7.735], [0.42, 7.764, 11.935], [7.463, 6.754, 8.257], [3.147, 3.443, 12.646], [3.212, 1.272, 11.279], [3.888, 0.28, 6.252], [4.923, 3.544, 5.673], [3.342, 8.743, 9.135], [9.679, 10.195, 7.528], [9.263, 7.607, 21.337], [2.722, 2.455, 22.96], [10.497, 2.447, 23.154], [4.126, 7.696, 23.45], [2.755, 0.698, 24.911], [8.006, 0.699, 24.911], [0.754, 7.607, 18.682], [6.152, 1.12, 18.815], [10.49, 5.943, 23.159], [8.0, 4.198, 24.925], [1.632, 8.979, 17.604], [3.233, 9.386, 15.3], [8.597, 2.924, 19.47], [3.217, 0.103, 19.224], [9.373, 4.194, 23.45], [2.75, 4.195, 24.92], [0.316, 0.692, 24.969], [4.726, 1.002, 16.175], [2.714, 5.941, 22.963], [0.755, 8.961, 20.329], [7.964, 5.941, 22.964], [10.294, 2.254, 20.417], [7.973, 2.457, 22.964], [10.497, 9.442, 23.151], [10.136, 4.164, 21.366], [10.048, 1.042, 18.623], [1.464, 2.446, 24.542], [8.003, 7.694, 24.915], [1.752, 6.331, 19.898], [5.562, 7.701, 24.98], [7.929, 1.611, 18.088], [1.635, 10.091, 14.447], [4.518, 4.096, 16.044], [1.438, 3.456, 19.72], [4.126, 4.198, 23.449], [6.715, 2.449, 24.547], [5.243, 9.446, 23.158], [1.832, 1.476, 13.686], [1.529, 1.182, 20.862], [8.461, 0.24, 16.647], [10.477, 9.258, 15.162], [3.436, 4.137, 21.273], [9.32, 0.671, 21.299], [0.312, 7.695, 24.975], [5.228, 9.876, 19.785], [5.566, 0.698, 24.972], [9.378, 7.692, 23.447], [5.559, 4.198, 24.978], [9.075, 9.328, 20.474], [4.132, 0.699, 23.446], [2.751, 7.694, 24.917], [6.71, 5.947, 24.55], [5.248, 2.45, 23.157], [3.26, 10.498, 17.172], [5.24, 5.949, 23.164], [2.38, 9.844, 20.932], [2.721, 9.445, 22.962], [1.572, 4.936, 21.196], [10.36, 10.189, 17.131], [0.075, 6.366, 17.319], [1.463, 9.442, 24.542], [9.529, 8.752, 18.476], [7.973, 9.445, 22.962], [3.153, 2.29, 19.902], [0.309, 4.193, 24.976], [9.383, 0.694, 23.444], [6.713, 9.446, 24.544], [7.156, 9.249, 19.867], [4.687, 3.452, 19.107], [1.459, 5.942, 24.546], [4.832, 9.2, 17.921], [5.07, 2.682, 17.293], [6.201, 4.422, 14.537], [4.508, 5.94, 19.656], [6.483, 3.048, 20.896], [9.637, 6.971, 15.114], [2.19, 3.374, 15.729], [7.067, 8.471, 17.21], [7.164, 3.665, 11.143], [0.875, 2.666, 11.55], [3.085, 2.04, 17.818], [4.257, 0.805, 21.25], [4.04, 8.549, 20.82], [7.956, 5.867, 20.461], [5.466, 10.196, 14.354], [9.995, 4.122, 17.372], [3.62, 6.897, 16.285], [1.418, 0.69, 16.23], [7.094, 2.905, 16.888], [8.948, 1.638, 14.231]]}, "structure_after_r2SCAN": {"cell_angstrom": [10.5, 10.5, 30.0], "elements": "O Si O O Si O O O O O O O Si Si O O Si Si O O Si O O O O O O Si Si O Si Si O Si Si Si O Si O O O Si Si O O O O O Si Si O O Si Si O O O O O O Si O O O O Si O O O O Si O O O O Hf O O Hf O O O O O O O Hf O O O O O O Hf O O O O Hf O O O Hf Hf O O Hf Hf O O O O O O O O Hf O Hf O Hf Hf O Hf O Hf O Hf O Hf Hf O Hf O O Hf O Hf Hf O O Hf O Hf Tl Tl Tl Tl Tl Tl Tl O O O O Tl Tl Tl Tl O O Tl", "tags": "111010100010011100000100100111111011000101011111000100100001010010110010122222112211112221212122112212111122211111121222122221212111212122211211111111111111111111", "positions_angstrom": [[5.174, 6.637, 14.256], [2.076, 8.196, 11.846], [7.734, 1.479, 12.1], [10.174, 3.996, 5.02], [2.266, 2.133, 12.3], [6.128, 1.006, 5.498], [5.674, 1.497, 10.038], [4.032, 7.667, 8.121], [0.287, 7.834, 7.336], [8.171, 8.088, 7.686], [3.67, 1.637, 8.638], [9.475, 1.37, 5.412], [5.433, 10.312, 6.392], [3.24, 3.172, 8.852], [9.861, 8.383, 9.634], [9.471, 10.14, 11.42], [9.619, 8.668, 8.086], [2.504, 10.096, 6.654], [2.319, 4.42, 5.399], [2.261, 8.677, 5.852], [0.765, 8.012, 5.792], [6.866, 7.09, 9.734], [1.303, 0.606, 6.281], [10.314, 9.224, 5.181], [8.373, 7.723, 11.761], [5.412, 8.695, 6.075], [7.575, 3.194, 5.322], [3.454, 4.516, 11.418], [4.162, 0.886, 10.025], [4.635, 5.486, 11.868], [6.932, 8.065, 11.044], [8.064, 0.408, 10.976], [10.067, 4.284, 9.721], [4.936, 7.294, 6.817], [4.634, 6.848, 12.79], [0.96, 3.804, 10.38], [6.409, 2.52, 7.624], [6.594, 1.3, 8.686], [6.242, 6.45, 7.264], [1.66, 3.089, 9.117], [8.523, 5.543, 8.244], [9.698, 8.531, 11.237], [10.264, 0.127, 6.065], [8.039, 1.125, 9.443], [4.063, 3.749, 10.127], [2.477, 8.014, 10.267], [5.62, 7.842, 11.944], [7.033, 9.644, 10.724], [9.132, 2.937, 5.729], [0.816, 5.0, 5.652], [6.099, 10.469, 7.875], [4.325, 9.779, 9.942], [6.217, 2.586, 5.999], [9.75, 4.507, 8.118], [1.95, 5.004, 10.925], [9.269, 3.171, 7.333], [0.504, 5.069, 7.25], [4.152, 6.164, 5.941], [0.719, 6.55, 5.088], [2.225, 9.617, 12.523], [3.755, 4.588, 6.172], [3.034, 7.213, 12.726], [2.544, 9.824, 8.246], [3.454, 4.271, 7.735], [0.474, 7.837, 11.94], [7.463, 6.754, 8.257], [3.191, 3.457, 12.615], [3.186, 1.294, 11.235], [3.888, 0.28, 6.252], [4.923, 3.544, 5.673], [3.354, 8.749, 9.142], [9.679, 10.195, 7.528], [9.794, 7.745, 21.332], [3.258, 2.588, 22.963], [11.033, 2.58, 23.158], [4.663, 7.83, 23.453], [3.291, 0.831, 24.914], [8.542, 0.832, 24.914], [1.268, 7.669, 18.737], [6.673, 1.224, 18.836], [11.026, 6.076, 23.162], [8.536, 4.331, 24.929], [2.165, 9.018, 17.654], [3.714, 9.436, 15.294], [9.228, 3.086, 19.329], [3.756, 0.18, 19.235], [9.91, 4.327, 23.453], [3.287, 4.328, 24.924], [0.852, 0.825, 24.973], [5.194, 1.092, 16.147], [3.25, 6.074, 22.966], [1.28, 9.081, 20.332], [8.5, 6.074, 22.968], [10.828, 2.384, 20.439], [8.509, 2.59, 22.968], [11.033, 9.575, 23.154], [10.642, 4.297, 21.36], [10.531, 1.018, 18.718], [2.0, 2.579, 24.546], [8.539, 7.828, 24.919], [2.298, 6.439, 19.962], [6.098, 7.834, 24.983], [8.452, 1.66, 18.107], [2.06, 10.108, 14.497], [5.06, 4.223, 16.119], [1.974, 3.568, 19.752], [4.663, 4.331, 23.453], [7.251, 2.582, 24.55], [5.779, 9.579, 23.161], [1.903, 1.478, 13.686], [2.062, 1.289, 20.865], [8.999, 0.322, 16.65], [10.971, 9.23, 15.259], [3.987, 4.265, 21.266], [9.832, 0.819, 21.314], [0.848, 7.828, 24.978], [5.749, 9.979, 19.799], [6.102, 0.831, 24.976], [9.914, 7.826, 23.45], [6.096, 4.331, 24.982], [9.63, 9.474, 20.484], [4.668, 0.833, 23.449], [3.287, 7.827, 24.92], [7.246, 6.08, 24.553], [5.784, 2.583, 23.16], [3.776, 10.553, 17.191], [5.776, 6.082, 23.167], [2.908, 9.952, 20.945], [3.257, 9.578, 22.965], [2.103, 5.045, 21.241], [10.86, 10.23, 17.191], [0.567, 6.396, 17.414], [1.999, 9.575, 24.545], [10.038, 8.784, 18.493], [8.509, 9.578, 22.966], [3.688, 2.413, 19.936], [0.845, 4.326, 24.979], [9.92, 0.827, 23.448], [7.249, 9.579, 24.547], [7.701, 9.362, 19.841], [5.23, 3.533, 19.113], [1.995, 6.075, 24.55], [5.38, 9.301, 17.915], [5.597, 2.749, 17.303], [6.646, 4.659, 14.586], [5.031, 6.024, 19.652], [7.059, 3.164, 20.903], [10.108, 6.998, 15.208], [2.672, 3.355, 15.811], [7.603, 8.318, 17.457], [7.241, 3.662, 11.213], [0.887, 2.7, 11.57], [3.605, 2.116, 17.835], [4.794, 0.92, 21.245], [4.58, 8.649, 20.842], [8.486, 6.009, 20.484], [6.09, 9.979, 14.674], [10.409, 4.183, 17.278], [3.925, 6.873, 16.334], [1.911, 0.729, 16.271], [7.619, 2.898, 16.849], [9.084, 1.703, 14.378]]}, "run_times": ["melt and quench of 2 cells with the learned potential PET-MAD, 64 runs (162 atoms): 2,665 to 5,609 s each on 4 vCPUs (AMD EPYC, Intel Xeon).", "r²SCAN relaxation, 119 runs (162 atoms): 107 to 829 s each on 16 vCPUs (AMD EPYC, Intel Xeon).", "HSE06 single point, 4 runs (162 atoms): 426 to 900 s each on 16 vCPUs (AMD EPYC, Intel Xeon)."]}